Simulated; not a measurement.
{"material": "amorphous SiO₂/largely crystalline HfO₂ with an oxide layer of 75% B and 25% Tm", "family": "dipole layers between amorphous silica and largely crystalline hafnia", "design": {"dopant": "Tm", "codopant": "B", "share": 75}, "added_cations_1e14_per_cm2": {"B": 5.44, "Tm": 1.81}, "method": "Learned potentials made this structure. NEP89 quenched the two films, and PET-MAD relaxed them, and then, with every mass set to 25 u, melted the middle of the stack at 5000 K, held it at 3200 K for 4.5 ps, cooled it to 1400 K in 9 ps and then to 100 K, and relaxed it. r²SCAN in our DFT code at 500 eV (PAW, Γ point, dipole correction) then relaxed it for up to 12 steps, towards 0.12 eV/Å. Atoms tagged 0 stayed where the potentials put them, and those tagged 2 moved as one body. The undoped stacks' and crystalline oxides' values were calculated beforehand in our DFT code, with the same PAW files. A threshold shift is the vacuum step of a blank, which is the same stack with a layer of HfO₂, less this stack's. The learned potential is poor for open 4f shells, so it melted Lu in place of Tm, and only the DFT relaxation tells the two apart. There Tm is trivalent, with its 4f electrons held in the core, so their levels are left out of the gap.", "check_against_measurements": "This method missed its check: for six elements, differences between mean shifts were 0.32 V off, where 0.25 was allowed and predicting no change gives 0.44. That supports a large change's direction, and not its size. The other quantities are unchecked. No measured shift was compared for B. No measured shift was compared for Tm.", "limits": "There is no silicon channel, gate metal or fixed charge, and the layer was put at the interface by hand. The potentials have no explicit long-range electrostatics. PET-MAD's energies favour large dipoles more than r²SCAN's do, so it probably exaggerates differences between layers. The slab's free faces can set its gap. The melt's height is fixed by an assumed volume for each oxide, which the added thickness mostly repeats.", "note": "This is one small glass. Its step scatters from glass to glass by 0.6 to 1.2 V, depending on the layer, so only the mean of many is a prediction. A state's shares are as our DFT code divides it among the atoms, and another division would give other shares.", "caution": "Some of these results are doubtful; see the notes after them.", "zero_of_the_shifts": "The blank only adds HfO₂ to HfO₂, which should shift nothing, yet its vacuum step lies 0.26 ± 0.05 V from that of the stack with no layer, for an unknown cause. So the zero of these shifts is unsure by about that much, and those from the blank were mostly more negative than the measured ones. This layer's mean shift is negative from the blank and positive from the stack with no layer, so the calculation doesn't show which way it moves a threshold.", "threshold_shift_of_all_cells_V": {"mean": -0.228, "standard_error": 0.086, "cells": 127, "mean_from_the_stack_with_no_layer": 0.036}, "r2SCAN": {"vacuum_step_hafnia_less_silica_eV": -0.896, "slab_gap_eV": 4.368, "highest_filled_state_shares": {"O": 0.96, "Si": 0.0, "Hf": 0.04, "Tm": 0.0, "B": 0.0}, "lowest_empty_state_shares": {"O": 0.4, "Si": 0.0, "Hf": 0.59, "Tm": 0.0, "B": 0.0}, "threshold_shift_V": -0.473, "largest_force_left_eV_per_angstrom": 0.114, "dopants": {"B": {"effective_coordination_number": 2.91, "oxygen_bond_angstrom": 1.376, "share_of_its_oxygens_on_Si": 0.0, "share_of_its_oxygens_on_Hf": 1.0}, "Tm": {"effective_coordination_number": 5.12, "oxygen_bond_angstrom": 2.21, "share_of_its_oxygens_on_Si": 0.42, "share_of_its_oxygens_on_Hf": 0.58}}, "Si_O_Si_bridges": 43, "oxygens_on_one_Si": 9, "O_O_bonds": 0}, "structure_from_the_learned_potentials": {"cell_angstrom": [10.5, 10.5, 29.0], "elements": "O O Si O O O O Si Si O O Si O O O Si O O Si Si Si O O Si O O O Si O O Si Si O O O O O Si Si O O O Si Si O O Si O O Si O O O O O O O O O Si O Si Si O O O O Si Si O O Si Hf O O O Hf Hf O O O Hf O Hf O Hf Hf O O Hf Hf O O O O Hf O O O O Hf Hf O Hf Hf O O O O O O O O O Hf Hf Hf Hf O O O O O Hf O O Hf O O O O Hf O O O Hf Hf O O O Hf O O O O O Tm B O O B B B B O O B O O O O O O Tm", "tags": "10001011101011000110110111110011001110110101000100010101111001010000100011221212111121222222212221121212211211221112122212211111111212221122122111111111111111111111", "positions_angstrom": [[10.495, 10.289, 11.303], [0.514, 7.755, 8.272], [7.578, 5.099, 6.311], [5.448, 2.96, 7.665], [10.4, 6.044, 12.926], [6.96, 9.418, 6.094], [8.964, 7.897, 11.906], [8.061, 2.861, 11.947], [2.554, 0.569, 9.731], [1.35, 4.02, 5.726], [4.295, 8.258, 14.094], [0.034, 3.964, 6.711], [1.214, 1.523, 9.846], [5.353, 0.327, 13.706], [3.249, 5.728, 5.957], [6.077, 6.374, 8.565], [7.47, 6.648, 5.737], [10.015, 6.248, 10.188], [10.196, 1.062, 10.325], [3.808, 7.034, 6.721], [5.312, 3.928, 11.436], [6.876, 3.49, 11.042], [5.039, 7.69, 5.892], [1.32, 9.663, 12.042], [9.331, 1.348, 15.087], [5.351, 9.006, 9.825], [7.752, 9.777, 10.613], [5.382, 7.75, 10.854], [6.71, 7.757, 7.998], [0.316, 5.029, 7.902], [6.372, 10.25, 9.894], [5.635, 1.342, 12.472], [4.504, 6.445, 8.095], [2.979, 3.756, 7.798], [4.733, 2.659, 12.365], [2.602, 10.366, 11.253], [9.237, 2.102, 11.121], [4.164, 3.02, 8.622], [10.196, 6.96, 11.644], [8.46, 9.534, 16.051], [4.05, 3.232, 5.474], [1.989, 6.14, 9.767], [5.555, 2.891, 6.059], [4.69, 9.635, 14.786], [9.461, 0.794, 8.905], [3.743, 1.508, 9.03], [9.966, 0.881, 7.375], [5.701, 0.749, 10.982], [0.534, 10.145, 7.063], [2.902, 4.169, 6.206], [2.411, 9.718, 8.802], [6.095, 6.452, 10.156], [6.595, 4.036, 5.546], [5.227, 5.198, 12.379], [0.008, 2.388, 7.099], [0.412, 5.979, 19.169], [6.333, 8.144, 12.103], [3.825, 7.552, 11.147], [1.169, 7.93, 11.51], [0.559, 6.25, 8.913], [9.084, 4.483, 6.145], [7.765, 8.934, 12.014], [1.488, 8.949, 7.716], [4.52, 3.861, 9.989], [8.576, 0.774, 6.565], [6.12, 1.372, 5.884], [6.996, 5.216, 7.846], [7.029, 0.372, 6.82], [2.472, 6.704, 11.229], [2.605, 8.134, 6.831], [6.599, 0.377, 8.444], [6.583, 7.89, 6.373], [4.068, 0.301, 19.405], [3.45, 5.356, 18.647], [6.444, 5.525, 23.518], [1.525, 0.277, 21.712], [7.117, 2.425, 18.236], [2.636, 9.024, 21.994], [5.168, 4.028, 15.64], [9.302, 3.776, 21.513], [5.865, 4.138, 18.275], [7.504, 0.45, 14.821], [5.462, 9.891, 18.453], [9.818, 4.081, 19.339], [4.002, 2.027, 23.482], [9.625, 4.894, 14.305], [0.05, 0.274, 23.099], [4.055, 0.278, 21.518], [9.251, 2.027, 23.473], [2.639, 2.027, 22.003], [7.886, 5.524, 21.99], [9.249, 5.53, 23.469], [6.446, 9.02, 23.518], [2.89, 9.048, 19.809], [1.193, 2.025, 23.526], [5.301, 0.272, 23.103], [4.053, 3.774, 21.519], [0.015, 6.16, 16.182], [8.17, 0.593, 17.745], [6.772, 3.773, 21.711], [1.658, 2.06, 17.891], [5.299, 7.272, 23.096], [0.115, 3.374, 14.943], [5.3, 3.773, 23.104], [7.888, 2.024, 21.996], [8.458, 5.566, 19.92], [5.45, 1.882, 19.44], [1.522, 3.775, 21.713], [0.144, 1.962, 19.296], [5.86, 7.164, 17.79], [9.3, 7.274, 21.507], [6.772, 0.274, 21.709], [1.062, 1.504, 15.977], [8.799, 7.331, 17.485], [6.836, 8.807, 17.641], [0.047, 3.775, 23.102], [1.749, 5.917, 17.559], [2.636, 5.527, 21.996], [1.192, 5.528, 23.52], [9.304, 0.279, 21.511], [7.465, 4.433, 15.23], [4.05, 7.272, 21.512], [6.445, 2.021, 23.522], [4.93, 5.574, 17.082], [8.114, 1.936, 19.92], [3.489, 10.296, 15.578], [9.539, 0.261, 19.435], [7.991, 8.972, 19.521], [2.357, 10.446, 18.078], [3.191, 5.968, 16.067], [7.963, 9.807, 13.318], [0.047, 7.274, 23.094], [1.876, 8.102, 17.716], [1.519, 7.275, 21.702], [4.002, 9.023, 23.469], [7.886, 9.024, 21.988], [4.212, 3.485, 19.305], [6.009, 6.384, 15.319], [6.77, 7.274, 21.701], [1.194, 9.022, 23.518], [9.496, 7.41, 19.472], [9.251, 9.026, 23.464], [4.0, 5.528, 23.474], [6.065, 9.636, 15.732], [8.716, 3.954, 12.88], [0.09, 9.071, 19.735], [1.539, 9.857, 15.773], [9.076, 10.357, 16.933], [2.803, 2.001, 19.908], [6.766, 2.239, 15.993], [9.287, 6.71, 16.402], [2.22, 9.099, 18.596], [6.386, 3.504, 15.584], [7.182, 5.807, 15.27], [7.191, 1.807, 12.939], [3.481, 2.697, 17.645], [10.464, 2.071, 15.315], [1.282, 9.666, 13.618], [8.428, 6.489, 15.252], [10.323, 10.263, 17.391], [2.516, 5.845, 12.537], [1.015, 3.977, 17.886], [8.615, 3.663, 17.896], [4.134, 6.174, 13.934]]}, "structure_after_r2SCAN": {"cell_angstrom": [10.5, 10.5, 29.0], "elements": "O O Si O O O O Si Si O O Si O O O Si O O Si Si Si O O Si O O O Si O O Si Si O O O O O Si Si O O O Si Si O O Si O O Si O O O O O O O O O Si O Si Si O O O O Si Si O O Si Hf O O O Hf Hf O O O Hf O Hf O Hf Hf O O Hf Hf O O O O Hf O O O O Hf Hf O Hf Hf O O O O O O O O O Hf Hf Hf Hf O O O O O Hf O O Hf O O O O Hf O O O Hf Hf O O O Hf O O O O O Tm B O O B B B B O O B O O O O O O Tm", "tags": "10001011101011000110110111110011001110110101000100010101111001010000100011221212111121222222212221121212211211221112122212211111111212221122122111111111111111111111", "positions_angstrom": [[10.523, 10.22, 11.217], [0.514, 7.755, 8.272], [7.578, 5.099, 6.311], [5.448, 2.96, 7.665], [10.52, 5.997, 12.846], [6.96, 9.418, 6.094], [9.014, 7.87, 11.972], [8.063, 2.883, 11.832], [2.566, 0.567, 9.723], [1.35, 4.02, 5.726], [4.275, 8.264, 13.965], [0.034, 3.964, 6.711], [1.23, 1.522, 9.839], [5.362, 0.338, 13.594], [3.249, 5.728, 5.957], [6.077, 6.374, 8.565], [7.47, 6.648, 5.737], [9.999, 6.25, 10.161], [10.221, 1.04, 10.308], [3.808, 7.034, 6.721], [5.346, 3.913, 11.347], [6.877, 3.439, 10.884], [5.039, 7.69, 5.892], [1.35, 9.603, 11.956], [9.33, 1.312, 14.935], [5.326, 8.98, 9.816], [7.794, 9.623, 10.478], [5.399, 7.728, 10.851], [6.71, 7.757, 7.998], [0.316, 5.029, 7.902], [6.402, 10.178, 9.855], [5.657, 1.358, 12.381], [4.504, 6.445, 8.095], [2.979, 3.756, 7.798], [4.724, 2.643, 12.234], [2.635, 10.352, 11.23], [9.263, 2.059, 11.117], [4.164, 3.02, 8.622], [10.228, 6.943, 11.614], [8.489, 9.464, 15.754], [4.05, 3.232, 5.474], [2.0, 6.112, 9.716], [5.555, 2.891, 6.059], [4.685, 9.639, 14.646], [9.461, 0.794, 8.905], [3.743, 1.508, 9.03], [9.966, 0.881, 7.375], [5.797, 0.716, 10.929], [0.534, 10.145, 7.063], [2.902, 4.169, 6.206], [2.411, 9.718, 8.802], [6.122, 6.443, 10.147], [6.595, 4.036, 5.546], [5.334, 5.171, 12.298], [0.008, 2.388, 7.099], [0.49, 5.966, 18.94], [6.368, 8.122, 12.082], [3.846, 7.504, 11.139], [1.211, 7.884, 11.443], [0.559, 6.25, 8.913], [9.084, 4.483, 6.145], [7.8, 8.902, 11.944], [1.488, 8.949, 7.716], [4.505, 3.913, 9.939], [8.576, 0.774, 6.565], [6.12, 1.372, 5.884], [6.996, 5.216, 7.846], [7.029, 0.372, 6.82], [2.503, 6.642, 11.174], [2.605, 8.134, 6.831], [6.599, 0.377, 8.444], [6.583, 7.89, 6.373], [4.095, 0.27, 19.09], [3.479, 5.35, 18.426], [6.482, 5.52, 23.181], [1.563, 0.272, 21.375], [7.152, 2.438, 17.894], [2.674, 9.019, 21.656], [5.143, 4.167, 15.288], [9.34, 3.771, 21.176], [5.911, 4.145, 17.961], [7.472, 0.482, 14.676], [5.515, 9.815, 18.26], [9.839, 4.068, 19.02], [4.039, 2.022, 23.145], [9.652, 4.852, 14.153], [0.087, 0.269, 22.762], [4.093, 0.273, 21.181], [9.288, 2.022, 23.136], [2.677, 2.022, 21.665], [7.924, 5.52, 21.653], [9.286, 5.525, 23.132], [6.483, 9.015, 23.181], [2.912, 9.017, 19.514], [1.23, 2.02, 23.189], [5.338, 0.267, 22.766], [4.09, 3.769, 21.181], [0.054, 6.152, 15.944], [8.136, 0.588, 17.366], [6.809, 3.768, 21.374], [1.71, 2.084, 17.592], [5.337, 7.267, 22.759], [0.139, 3.29, 14.658], [5.338, 3.768, 22.766], [7.925, 2.019, 21.658], [8.508, 5.561, 19.575], [5.48, 1.852, 19.06], [1.56, 3.77, 21.375], [0.178, 1.959, 18.974], [5.909, 7.158, 17.666], [9.337, 7.269, 21.17], [6.81, 0.269, 21.371], [1.096, 1.451, 15.722], [8.834, 7.331, 17.219], [6.898, 8.778, 17.405], [0.085, 3.77, 22.764], [1.789, 5.899, 17.315], [2.674, 5.522, 21.659], [1.229, 5.523, 23.183], [9.341, 0.274, 21.174], [7.467, 4.501, 15.002], [4.088, 7.268, 21.175], [6.482, 2.016, 23.185], [4.977, 5.63, 16.904], [8.158, 1.954, 19.572], [3.507, 10.332, 15.437], [9.567, 0.261, 19.102], [8.086, 9.0, 19.232], [2.322, 10.447, 17.835], [3.233, 6.022, 15.879], [7.966, 9.921, 13.131], [0.085, 7.27, 22.756], [1.836, 8.109, 17.446], [1.556, 7.27, 21.364], [4.04, 9.018, 23.131], [7.924, 9.019, 21.651], [4.262, 3.467, 19.0], [6.087, 6.51, 15.174], [6.808, 7.269, 21.364], [1.231, 9.017, 23.181], [9.602, 7.409, 19.172], [9.289, 9.021, 23.126], [4.038, 5.523, 23.136], [6.067, 9.63, 15.574], [8.71, 4.054, 12.667], [0.186, 9.093, 19.41], [1.565, 9.759, 15.648], [9.083, 10.338, 16.596], [2.847, 2.005, 19.565], [6.694, 2.323, 15.697], [9.335, 6.731, 16.132], [2.157, 9.103, 18.359], [6.347, 3.599, 15.287], [7.228, 5.884, 15.05], [7.181, 1.89, 12.869], [3.502, 2.775, 17.308], [10.494, 2.006, 15.086], [1.283, 9.563, 13.522], [8.488, 6.527, 14.986], [10.306, 10.238, 17.119], [2.573, 5.727, 12.435], [1.021, 3.987, 17.578], [8.666, 3.658, 17.542], [4.189, 6.122, 13.826]]}, "notes_on_the_results": {"known_limit": "Where our DFT code holds a lanthanide's 4f shell in the core, it uses pslibrary's PAW files with an added f projector. That projector was set by agreement with VASP, so a repeat in VASP isn't wholly independent. "}, "run_times": ["melt and quench of 2 cells with the learned potential PET-MAD, 64 runs (164 atoms): 2,099 to 4,952 s each on 4 vCPUs (AMD EPYC, Intel Xeon).", "r²SCAN relaxation in our DFT code, 128 runs (164 atoms): 104 to 811 s each on 16 vCPUs (AMD EPYC, Intel Xeon).", "HSE06 single point in our DFT code, 4 runs (164 atoms): 453 to 1,046 s each on 16 vCPUs (AMD EPYC, Intel Xeon)."]}